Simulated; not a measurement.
{"formula": "Ba2HfZrSe6", "space_group": "Fm-3m", "property": "orbital make-up of the electronic states", "method": {"name": "r²SCAN+rVV10, with Löwdin's projections of the states", "program": "our DFT code", "known_error": "In our tests on 61 crystals, our DFT code and VASP agreed within 0.05 eV on a centre and 1 point on a share nine times in ten, but another choice of orbitals often changes a share by 10 to 60% of itself, and typically moves a centre by 0.1 eV, or by 0.3 for an early metal's d and 0.7 for a metal's p."}, "notes": ["Our DFT code projects the states on free atoms' orbitals, made orthogonal by Löwdin's method, and our own script averages over energy, so counts and shares are approximate.", "A shell's centre is the mean energy of the middle 80% of its filled states, over all its element's atoms, and its marks are the means around their 10% and 90% points. Its count includes its share of the bonds, so a formally empty shell has one too.", "Energies are from the valence-band top, and states are counted down to −17 eV. A shell may have gaps between its marks, so its centre is a mean and needn't be a level. Weight in a distant band can pull a mark far out, and the centre too.", "The shares of the highest filled and the lowest empty state are means over any states that are degenerate with them. Those within 0.3 eV can differ, since a flatter band nearby can outweigh that state.", "The rest of the states lies in shells that aren't named, such as most elements' outer s, or in no orbital, as between the atoms. Most metals' empty p shells aren't projected on, so their neighbours' counts and shares take in part of that weight.", "The empty d shell of Ba is projected on for the shares, and not for the counts.", "The d shell of Ba is wide enough to take in part of the neighbours' states, so its weight in the filled states can be too high.", "These states are calculated without spin–orbit coupling, which would split Ba 5p, Hf 5d and Se 4p.", "The remaining notes are on the crystal's structure and ground state.", "With spin–orbit coupling a gap in r²SCAN+rVV10 is usually too narrow, so it needn't be nearer the real one than the gap without."], "caution": "The crystal's structure or ground state is in some doubt; see the notes after the results.", "values": {"filled_shells": {"Ba 5p": {"electrons_per_atom": 6.0, "centre_eV": -13.55, "lower_mark_eV": -13.8, "upper_mark_eV": -12.9}, "Hf 5d": {"electrons_per_atom": 2.8, "centre_eV": null, "lower_mark_eV": null, "upper_mark_eV": -1.8}, "Zr 4d": {"electrons_per_atom": 2.8, "centre_eV": null, "lower_mark_eV": null, "upper_mark_eV": -1.7}, "Se 4p": {"electrons_per_atom": 4.9, "centre_eV": -2.51, "lower_mark_eV": -4.3, "upper_mark_eV": -0.8}}, "shares_within_0.3_eV_of_the_valence_band_top_percent": {"Se 4p": 95, "Ba 5d": 3, "the rest": 1}, "shares_within_0.3_eV_of_the_conduction_band_bottom_percent": {"Zr 4d": 49, "Hf 5d": 36, "Se 4p": 6, "Ba 5d": 6, "the rest": 3}, "shares_of_the_highest_filled_state_percent": {"Se 4p": 99, "the rest": 1}, "shares_of_the_lowest_empty_state_percent": {"Zr 4d": 50, "Hf 5d": 38, "Ba 5d": 9, "the rest": 3}}, "structure": {"cell": {"a": 10.438}, "sites": [["Ba", "8c", 0.25, 0.25, 0.25], ["Hf", "4a", 0, 0, 0], ["Zr", "4b", 0.5, 0.5, 0.5], ["Se", "24e", 0.249, 0, 0]], "relaxed_in": "r²SCAN+rVV10", "starting_structure": "a calculated one from the Alexandria database"}, "ground_state": {"method": "r²SCAN+rVV10", "program": "our DFT code", "energy_above_hull_meV_per_atom": 90, "magnetic_order": "none"}, "notes_on_the_results": {"notes": ["Part of Hf 5d lies far down, among the s bands, which pull its lower mark down to −11.4 eV, and can pull its centre too, which comes out at −4.05 eV, so neither is given as a value.", "Part of Zr 4d lies far down, among the s bands, which pull its lower mark down to −9.9 eV, and can pull its centre too, which comes out at −3.71 eV, so neither is given as a value.", "The highest energy at which Ba 5p holds most of the states is −13.19 eV, with no empty range between that and the next filled states.", "The remaining notes are on the crystal's structure and ground state.", "The crystal's relaxation began in space group Pmmn with 20 atoms in the primitive cell, and ended within 0.03 Å of the higher symmetry of space group Fm-3m.", "In r²SCAN+rVV10, a gap as narrow as this crystal's is often half the real one, or less."]}, "run_times": {"this_property": ["Our DFT code, r²SCAN+rVV10 single point with density of states, 2 runs (10 atoms, 6×6×6 k-mesh, 11×11×11 k-mesh for the density of states): 12 to 20 s each on 16 vCPUs.", "Of these, the runs added for the analysis of the shells (methods run: r²SCAN+rVV10) used 5.3 vCPU-minutes.", "Of these, the runs added for the analysis of the band edges (methods run: r²SCAN+rVV10) used 3.2 vCPU-minutes.", "A calculation may also rest on runs that weren't added for it."]}}